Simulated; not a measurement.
{"formula": "CaIn2As2", "space_group": "R-3m", "property": "Bader charges", "method": {"name": "r²SCAN+rVV10, with Bader's analysis of the density", "program": "our DFT code", "known_error": "In our tests on over 100 crystals, our DFT code's and VASP's mean charges of an element differed by 0.01 e in the median, and by about 0.3 e at most, in perchlorates, where our DFT code's match a calculation with all the electrons."}, "notes": ["A Bader charge is not an oxidation state: in a salt it's usually smaller, and in an alloy it also counts how the atoms share the space.", "Our own script averages the atoms' charges, and gives any maximum of the density on a bond between two like atoms of a non-metal or metalloid to those atoms."], "caution": "The crystal's structure or ground state is in some doubt; see the notes after the results.", "structure": {"cell": {"a": 4.161, "c": 26.511}, "sites": [["Ca", "3a", 0, 0, 0], ["In", "6c", 0, 0, 0.4476], ["As", "6c", 0, 0, 0.265]], "relaxed_in": "r²SCAN+rVV10", "starting_structure": "a calculated one from the Alexandria database"}, "values": {"mean_charges_e": {"Ca": 1.44, "In": 0.59, "As": -1.31}, "mean_basin_volumes_Å3": {"Ca": 14.2, "In": 26.0, "As": 33.1}}, "ground_state": {"method": "r²SCAN+rVV10", "program": "our DFT code", "energy_above_hull_meV_per_atom": 0, "magnetic_order": "none"}, "notes_on_the_results": {"notes": ["The remaining notes are on the crystal's structure and ground state.", "In r²SCAN+rVV10, a gap as narrow as this crystal's is often half the real one, or less."]}, "run_times": {"this_property": ["Our DFT code, r²SCAN+rVV10 single point with Bader charges (5 atoms, 392 k-points): 10 s on 4 vCPUs (AMD EPYC)."]}}